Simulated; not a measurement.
{"formula": "ZnZr4S8", "space_group": "R-3m", "property": "relaxed structure and formation energy", "method": {"name": "r²SCAN", "program": "dft", "known_error": "On compounds other than oxides and halides in our tests, it missed measured formation enthalpies by 0.06 eV per atom and volumes by 1.6% on average. Its competing phases and elements may have used any of our builds. Put on one zero, their energies agreed within 0.13 meV per atom in nine of ten, but about one magnetic run in fifty ended in another state."}, "notes": ["A learned potential took the relaxation's first steps, and DFT finished it. No distortion of lower symmetry was looked for, except any that an order of spins or orbitals brings, so the crystal may be unstable against one.", "The hull is built from a list of measured and predicted phases of these elements, in the same method. Most of those were relaxed by a learned potential and then loosely by DFT, which in a few left the potential's cell as it was.", "In our tests the cohesive energies of 22 transition metals missed by 0.4 eV per atom on average, and a compound carries its elements' errors in proportion.", "The states at the Fermi level are averaged over about 0.1 eV.", "A label such as Zr1 counts that element's sites, in the structure's order.", "The formation energy is relative to hcp Zn, ω-Zr (lower in r²SCAN than its usual form) and orthorhombic S₈.", "Our list of phases has no other structure of this formula, so none was compared."], "values": {"formation_energy_eV_per_atom": -1.611, "energy_above_hull_meV_per_atom": 88, "cohesive_energy_eV_per_atom": 5.29, "band_gap_eV": 0.0, "states_at_fermi_level_per_eV_per_atom": 0.46, "unenhanced_sommerfeld_coefficient_mJ_per_K2_per_mol_of_atoms": 1.09, "density_g_per_cm3": 4.05, "volume_Å3_per_atom": 21.68, "magnetic_order": "none", "dimensions_of_bonding": 3, "is_polar": false, "nearest_neighbours_Å": {"Zr–S": 2.56, "Zn–S": 2.59}, "neighbours": {"Zn": "6 S at 2.59 Å [ZnS₆ octahedron]", "Zr1": "6 S at 2.62 Å [ZrS₆ octahedron]", "Zr2": "6 S (2 at 2.56 and 4 at 2.58 Å) [ZrS₆ octahedron]", "S1": "3 Zr at 2.56 Å", "S2": "3 Zr (2 at 2.58 and 1 at 2.62 Å) and 1 Zn at 2.59 Å"}, "shortest_distances_of_other_pairs_Å": {"Zr–Zr": 3.62, "Zn–Zr": 3.74}, "lowest_mixture_of_other_formulas": [{"formula": "Zr5S8", "space_group": "R-3m", "share_of_atoms": 0.5, "formation_energy_eV_per_atom": -1.854, "structure_is_by_analogy": true}, {"formula": "ZrS2", "space_group": "P-3m1", "share_of_atoms": 0.346, "formation_energy_eV_per_atom": -1.793, "structure_is_from": "the Materials Project"}, {"formula": "ZnS", "space_group": "F-43m", "share_of_atoms": 0.154, "formation_energy_eV_per_atom": -0.982, "structure_is_from": "the Materials Project"}], "energy_above_that_mixture_meV_per_atom": 88}, "structure": {"cell": {"a": 7.248, "c": 18.587}, "sites": [["Zn", "3a", 0, 0, 0], ["Zr", "3b", 0, 0, 0.5], ["Zr", "9d", 0.5, 0, 0.5], ["S", "6c", 0, 0, 0.2458], ["S", "18h", 0.1643, 0.8357, 0.0844]], "relaxed_in": "r²SCAN", "before_relaxation": {"source": "a calculated one from the Alexandria database", "space_group": "R-3m", "cell": {"a": 7.25, "c": 19.165}, "sites": [["Zn", "3a", 0, 0, 0], ["Zr", "3b", 0, 0, 0.5], ["Zr", "9d", 0.5, 0, 0.5], ["S", "6c", 0, 0, 0.2443], ["S", "18h", 0.1642, 0.8358, 0.086]]}}, "notes_on_the_results": {"notes": ["Through its 6 S, Zn shares edges with 6 Zr, and corners with 6 Zr. Through its 6 S, Zr1 shares edges with 6 Zr, and corners with 6 Zn. Through its 6 S, Zr2 shares edges with 2 Zn and 6 Zr.", "No lower state came from starting with parallel or opposed spins."]}, "run_times": {"relaxation_and_ground_state": ["The learned potential PET-MAD, first guess at the structure, which DFT may not use (13 atoms): 13 s on 4 vCPUs (AMD EPYC).", "r²SCAN single point, 7 runs (13 atoms): from 9 s (5×5×5 k-mesh, light settings) to 23 s (5×5×5 k-mesh, spin-polarised, light settings) on 4 vCPUs (AMD EPYC), summing to 1.7 min.", "r²SCAN single point, 3 runs (26 atoms, 64 k-points, spin-polarised, light settings): 10 to 20 s each on 16 vCPUs (AMD EPYC), summing to 49 s.", "r²SCAN relaxation (13 atoms, 5×5×5 k-mesh, 6 steps): 8 s on 16 vCPUs (AMD EPYC).", "r²SCAN single point with band energies (13 atoms, 196 k-points, bands at 101 k-points): 17 s on 16 vCPUs (AMD EPYC).", "Together these used 27 vCPU-minutes."]}}